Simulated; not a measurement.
{"material": "AgZn on InGaP₂(001)", "family": "metallic compounds on III–V and II–VI semiconductors", "design": {"semiconductor": "InGaP2", "face": "(001)", "contact": "AgZn"}, "name": "AgZn on InGaP₂(001)", "semiconductor": "InGaP2", "semiconductor_face": "(001)", "contact": "AgZn", "contact_structure": "relaxed from COD 9008800", "contact_space_group": "Pm-3m", "spin": "none, so any magnetic order is left out", "terminating_element": null, "segregated_element": null, "method": "Periodic cells of alternating semiconductor and contact, each with two interfaces and its own orientation of the contact, which takes the strain. The learned potential PET-MAD chose each cell's endings and arrangement. Our DFT code then relaxed all but the semiconductor's middle in r²SCAN (with that build's own PAW datasets, at 480 eV). That build's own runs of the bulk crystals set its energies and levels against tables of the crystals' lattices, energies of formation and HSE06 band edges. Those tables and the comparison with measurements were made beforehand, with older builds of our DFT code. A barrier joins r²SCAN's Fermi level to the bulk's HSE06 band edges through the electrostatic potential in that middle, with spin–orbit coupling in the valence edge. It and the interface energy are means of the cell's two interfaces. The interface energy is against the bulk semiconductor and the strained contact, whose strain energy is the learned potential's, at the chemical potentials given, which are in the middle of any range that is left free, and against the pure element for any added atoms. That with no reservoir has each cell at the potentials that favour it least, of those that the two crystals allow with the difference between the two mixed elements held as given. A relaxation has settled once its forces are under 0.12 eV/Å and the next step promises under 0.03 eV, or once they are under 0.35 eV/Å and two steps have gained under 0.03 eV.", "check_against_measurements": {"summary": "This method failed its comparison with measurements on such contacts. Against 47 published barriers of cleanly laid contacts on III–V crystals, nearly all pure metals and two on an antimony-covered face, it was 0.30 eV off (root mean square), and 0.19 eV too low on average. The difference between two contacts on one crystal was 0.22 eV off, which is worse than the 0.17 eV of predicting none, though the difference between two semiconductors under one metal did beat that. These compounds, the ordered alloys and interface energies are unchecked. So these values are this method's, and aren't known to be a real contact's.", "properties": {}}, "notes": ["every interface is clean and at 0 K; the search lets the outer 3 to 4 Å of each crystal mix, which for a reactive metal can take up most or all of the contact, as that may be only 11 Å thick", "the search is short and can miss the lowest arrangement, and the barriers have no image lowering or band bending", "the k-mesh is shifted to leave out the zone's centre, so states at a band's very edge aren't sampled; a negative barrier means that the Fermi level lies in the band, and its size is rough", "VASP supplied the band edges' small steps from the k-mesh to the true extrema, and the spin–orbit shift", "the two mixed elements' chemical potentials differ as the energies of formation of InP and GaP do, or as nearly as the contact allows", "InGaP₂ is an ordered crystal, which stands for the alloy with equal parts"], "caution": "Some of these results are doubtful; see the notes after them.", "electron_barrier_eV": 0.92, "hole_barrier_eV": 0.81, "hse06_band_gap_eV": 1.73, "interface_energy_J_per_m2": 0.61, "interface_energy_with_no_reservoir_J_per_m2": 0.84, "values_are": "means over the cells", "cells_without_a_result": 0, "barrier_standard_error_eV": 0.08, "barrier_standard_error_is": "from the 0.14 eV by which such a contact's cells usually scatter", "chemical_potentials_against_the_elements_eV": {"In": -0.35, "Ga": -0.64, "P": -0.35, "Ag": -0.03, "Zn": -0.03}, "cells": [{"contact_face": "(110)", "contact_strains_percent": [0.7, -5.0], "area_angstrom2": 80.1, "formula": "Ag27Ga20In20P45Zn34", "electron_barrier_eV": 1.06, "hole_barrier_eV": 0.68, "interface_energy_J_per_m2": 0.58, "rough_electron_barriers_at_the_semiconductors_upper_and_lower_faces_from_the_field_in_its_middle_eV": [0.99, 1.13], "k_mesh": [4, 4, 1], "largest_force_eV_per_angstrom": 0.05, "relaxation_settled": true, "thickest_mixed_layer_angstrom": 0.0, "contact_atoms": 61, "contact_atoms_over_3.6_angstrom_from_the_semiconductors": 44, "structure_from_the_learned_potential": {"lattice_angstrom": [[4.002, 8.004, 0.0], [-8.004, 4.002, 0.0], [-2.978, -1.009, 36.958]], "species": ["Zn", "Zn", "Ag", "Zn", "Ag", "Zn", "Ag", "Zn", "Zn", "Ag", "Ag", "Ag", "Zn", "Ag", "Zn", "Zn", "Zn", "Zn", "P", "P", "P", "P", "P", "In", "In", "In", "In", "In", "P", "P", "P", "P", "P", "Ga", "Ga", "Ga", "Ga", "Ga", "P", "P", "P", "P", "P", "In", "In", "In", "In", "In", "P", "P", "P", "P", "P", "Ga", "Ga", "Ga", "Ga", "Ga", "P", "P", "P", "P", "P", "In", "In", "In", "In", "In", "P", "P", "P", "P", "P", "Ga", "Ga", "Ga", "Ga", "Ga", "P", "P", "P", "P", "P", "In", "In", "In", "In", "In", "P", "P", "P", "P", "P", "Ga", "Ga", "Ga", "Ga", "Ga", "P", "P", "P", "P", "P", "Zn", "Zn", "Zn", "Zn", "Zn", "Ag", "Ag", "Ag", "Ag", "Zn", "Zn", "Ag", "Ag", "Ag", "Ag", "Zn", "Zn", "Zn", "Zn", "Zn", "Zn", "Zn", "Zn", "Zn", "Zn", "Ag", "Ag", "Ag", "Ag", "Ag", "Ag", "Zn", "Zn", "Zn", "Zn", "Zn", "Zn", "Ag", "Ag", "Ag", "Ag", "Ag", "Ag"], "cartesian_positions_angstrom": [[1.13, 7.372, -15.208], [-3.577, 4.733, -15.136], [-3.83, 7.354, -14.963], [-0.763, 3.378, -15.072], [-0.47, 0.75, -14.964], [-6.137, 6.034, -15.111], [-3.237, 2.084, -14.906], [-1.505, 8.648, -15.094], [-4.116, 10.031, -14.898], [1.564, 4.749, -14.682], [-1.15, 5.983, -14.636], [-5.865, 3.382, -14.522], [-1.641, 1.94, -12.892], [-0.005, 8.036, -12.92], [-3.966, 3.936, -12.718], [-0.058, 4.33, -12.654], [-3.873, 11.738, -12.593], [-4.107, 8.241, -12.545], [-2.043, 8.016, -11.549], [2.066, 7.979, -11.494], [-2.017, 3.962, -11.456], [1.892, 4.074, -11.438], [-5.901, 3.974, -11.438], [-6.011, 6.018, -9.932], [-2.03, 6.086, -9.919], [-1.976, 9.95, -9.914], [1.998, 6.013, -9.821], [-1.984, 1.944, -9.802], [-4.021, 6.012, -8.35], [-0.039, 6.026, -8.333], [-3.97, 10.018, -8.329], [-0.013, 9.99, -8.314], [0.038, 2.003, -8.314], [-4.0, 4.011, -7.037], [-4.004, 8.011, -7.031], [0.017, 0.0, -7.013], [-0.0, 4.014, -7.028], [-0.006, 8.006, -7.003], [-5.987, 4.002, -5.711], [2.0, 4.004, -5.719], [2.008, 8.002, -5.713], [-2.001, 4.003, -5.72], [-2.009, 8.003, -5.709], [-2.001, 10.005, -4.164], [-6.003, 6.003, -4.164], [2.001, 6.003, -4.164], [-2.001, 2.001, -4.164], [-2.001, 6.003, -4.164], [0.0, 10.005, -2.616], [-4.002, 6.003, -2.616], [-4.002, 10.005, -2.616], [0.0, 2.001, -2.616], [0.0, 6.003, -2.616], [-4.002, 4.002, -1.308], [-4.002, 8.004, -1.308], [0.0, 0.0, -1.308], [0.0, 4.002, -1.308], [0.0, 8.004, -1.308], [-6.003, 4.002, -0.0], [2.001, 4.002, -0.0], [2.001, 8.004, -0.0], [-2.001, 4.002, -0.0], [-2.001, 8.004, -0.0], [-2.001, 10.005, 1.549], [-6.003, 6.003, 1.549], [2.001, 6.003, 1.549], [-2.001, 2.001, 1.549], [-2.001, 6.003, 1.549], [0.0, 10.005, 3.098], [-4.002, 6.003, 3.098], [-4.002, 10.005, 3.098], [0.0, 2.001, 3.098], [0.0, 6.003, 3.098], [-4.002, 4.002, 4.406], [-4.002, 8.004, 4.406], [0.0, 0.0, 4.406], [0.0, 4.002, 4.406], [0.0, 8.004, 4.406], [-6.004, 3.996, 5.714], [2.002, 3.999, 5.71], [2.004, 8.002, 5.714], [-1.999, 4.001, 5.709], [-2.001, 7.994, 5.709], [-2.002, 5.998, 7.267], [-2.009, 9.992, 7.258], [-1.994, 2.006, 7.26], [-6.001, 6.0, 7.26], [1.994, 6.001, 7.26], [-0.002, 9.993, 8.796], [-4.008, 9.961, 8.817], [-4.006, 5.982, 8.818], [0.005, 2.027, 8.822], [-0.001, 6.004, 8.821], [4.004, 7.992, 10.049], [-3.991, 3.973, 10.099], [-0.01, 8.01, 10.104], [-4.043, 7.952, 10.152], [0.046, 4.035, 10.16], [-6.035, 3.99, 11.439], [2.039, 7.987, 11.443], [-1.981, 3.96, 11.464], [-2.025, 8.019, 11.465], [-5.996, 7.993, 11.541], [-2.272, 10.001, 12.686], [-2.027, 5.988, 12.622], [-1.755, 1.979, 12.688], [-6.305, 5.984, 12.734], [2.352, 5.99, 12.747], [0.145, 7.555, 13.168], [-4.14, 4.332, 13.197], [-4.009, 11.974, 14.269], [-6.029, 7.969, 14.613], [-0.34, 2.603, 14.994], [-3.699, 9.338, 14.985], [-0.587, 5.37, 14.862], [-3.442, 6.53, 14.877], [1.265, 9.3, 15.062], [-1.326, 10.633, 15.085], [-5.845, 5.336, 15.258], [-1.237, 7.994, 15.28], [-2.812, 3.933, 15.354], [1.831, 6.622, 15.27], [-3.935, 2.156, 17.337], [-1.899, 6.104, 17.166], [-6.694, 3.548, 17.138], [-4.672, 7.53, 17.014], [-1.123, 0.726, 17.064], [0.798, 4.791, 17.104], [-2.331, 8.886, 17.504], [-4.302, 4.833, 17.505], [-4.917, 10.127, 17.621], [-6.92, 6.18, 17.61], [0.447, 7.479, 17.461], [-1.509, 3.418, 17.556], [-0.937, 8.153, 19.752], [-2.912, 4.171, 19.858], [-3.69, 9.538, 19.935], [-5.447, 5.42, 19.933], [1.849, 6.753, 19.929], [-0.349, 2.875, 19.905], [-3.266, 6.861, 19.387], [-5.283, 2.788, 19.596], [-5.948, 8.084, 19.525], [-7.9, 4.211, 19.482], [-0.535, 5.507, 19.552], [-2.585, 1.417, 19.522]]}, "structure_relaxed_in_r2scan": {"lattice_angstrom": [[4.002, 8.004, 0.0], [-8.004, 4.002, 0.0], [-3.001, -1.058, 36.872]], "species": ["Zn", "Zn", "Ag", "Zn", "Ag", "Zn", "Ag", "Zn", "Zn", "Ag", "Ag", "Ag", "Zn", "Ag", "Zn", "Zn", "Zn", "Zn", "P", "P", "P", "P", "P", "In", "In", "In", "In", "In", "P", "P", "P", "P", "P", "Ga", "Ga", "Ga", "Ga", "Ga", "P", "P", "P", "P", "P", "In", "In", "In", "In", "In", "P", "P", "P", "P", "P", "Ga", "Ga", "Ga", "Ga", "Ga", "P", "P", "P", "P", "P", "In", "In", "In", "In", "In", "P", "P", "P", "P", "P", "Ga", "Ga", "Ga", "Ga", "Ga", "P", "P", "P", "P", "P", "In", "In", "In", "In", "In", "P", "P", "P", "P", "P", "Ga", "Ga", "Ga", "Ga", "Ga", "P", "P", "P", "P", "P", "Zn", "Zn", "Zn", "Zn", "Zn", "Ag", "Ag", "Ag", "Ag", "Zn", "Zn", "Ag", "Ag", "Ag", "Ag", "Zn", "Zn", "Zn", "Zn", "Zn", "Zn", "Zn", "Zn", "Zn", "Zn", "Ag", "Ag", "Ag", "Ag", "Ag", "Ag", "Zn", "Zn", "Zn", "Zn", "Zn", "Zn", "Ag", "Ag", "Ag", "Ag", "Ag", "Ag"], "cartesian_positions_angstrom": [[1.141, 7.39, -15.213], [-3.569, 4.76, -15.119], [-3.835, 7.366, -14.934], [-0.765, 3.355, -15.068], [-0.452, 0.737, -14.966], [-6.126, 6.045, -15.148], [-3.257, 2.105, -14.896], [-1.518, 8.643, -15.098], [-4.119, 10.022, -14.951], [1.553, 4.758, -14.67], [-1.135, 5.98, -14.604], [-5.864, 3.385, -14.537], [-1.623, 1.931, -12.912], [-0.015, 8.085, -12.938], [-3.966, 3.89, -12.718], [-0.066, 4.263, -12.658], [-3.889, 11.731, -12.595], [-4.108, 8.331, -12.552], [-2.049, 7.998, -11.554], [2.05, 8.003, -11.486], [-2.023, 3.94, -11.443], [1.895, 4.078, -11.455], [-5.911, 3.952, -11.452], [-6.01, 6.014, -9.962], [-2.034, 6.083, -9.924], [-1.975, 9.936, -9.922], [1.994, 6.007, -9.831], [-1.972, 1.941, -9.786], [-4.024, 6.001, -8.359], [-0.039, 6.021, -8.335], [-3.974, 10.01, -8.335], [-0.014, 9.986, -8.314], [0.053, 2.0, -8.311], [-4.003, 4.006, -7.039], [-4.007, 8.002, -7.038], [0.017, -0.007, -7.016], [0.002, 4.012, -7.026], [-0.008, 8.001, -7.003], [-5.991, 4.001, -5.709], [2.002, 4.005, -5.717], [2.007, 8.001, -5.714], [-2.003, 4.003, -5.721], [-2.014, 8.002, -5.709], [-2.001, 10.005, -4.164], [-6.003, 6.003, -4.164], [2.001, 6.003, -4.164], [-2.001, 2.001, -4.164], [-2.001, 6.003, -4.164], [0.0, 10.005, -2.616], [-4.002, 6.003, -2.616], [-4.002, 10.005, -2.616], [0.0, 2.001, -2.616], [0.0, 6.003, -2.616], [-4.002, 4.002, -1.308], [-4.002, 8.004, -1.308], [0.0, 0.0, -1.308], [0.0, 4.002, -1.308], [0.0, 8.004, -1.308], [-6.003, 4.002, 0.0], [2.001, 4.002, 0.0], [2.001, 8.004, 0.0], [-2.001, 4.002, 0.0], [-2.001, 8.004, 0.0], [-2.001, 10.005, 1.549], [-6.003, 6.003, 1.549], [2.001, 6.003, 1.549], [-2.001, 2.001, 1.549], [-2.001, 6.003, 1.549], [0.0, 10.005, 3.098], [-4.002, 6.003, 3.098], [-4.002, 10.005, 3.098], [0.0, 2.001, 3.098], [0.0, 6.003, 3.098], [-4.002, 4.002, 4.406], [-4.002, 8.004, 4.406], [0.0, 0.0, 4.406], [0.0, 4.002, 4.406], [0.0, 8.004, 4.406], [-6.005, 3.997, 5.716], [2.002, 4.001, 5.716], [2.004, 8.007, 5.719], [-2.0, 4.006, 5.714], [-2.001, 7.994, 5.713], [-1.997, 5.999, 7.277], [-2.01, 9.992, 7.261], [-1.984, 2.01, 7.268], [-5.996, 5.999, 7.267], [2.001, 6.003, 7.269], [0.001, 10.002, 8.799], [-4.004, 9.966, 8.824], [-3.999, 5.984, 8.829], [0.016, 2.035, 8.83], [0.004, 6.011, 8.83], [4.008, 8.001, 10.057], [-3.996, 3.974, 10.114], [0.006, 8.024, 10.11], [-4.036, 7.957, 10.162], [0.056, 4.042, 10.172], [-6.041, 3.991, 11.466], [2.052, 8.003, 11.452], [-1.975, 3.966, 11.475], [-2.012, 8.036, 11.478], [-5.985, 8.01, 11.557], [-2.323, 10.002, 12.718], [-2.016, 6.0, 12.623], [-1.736, 1.988, 12.714], [-6.24, 6.002, 12.755], [2.362, 6.007, 12.772], [0.146, 7.574, 13.188], [-4.108, 4.325, 13.212], [-4.027, 11.986, 14.344], [-6.031, 7.973, 14.658], [-0.321, 2.625, 15.084], [-3.704, 9.352, 15.043], [-0.603, 5.37, 14.86], [-3.433, 6.552, 14.865], [1.285, 9.332, 15.064], [-1.302, 10.618, 15.072], [-5.794, 5.327, 15.26], [-1.215, 7.994, 15.314], [-2.849, 3.963, 15.408], [1.766, 6.632, 15.256], [-3.934, 2.143, 17.311], [-1.919, 6.107, 17.137], [-6.741, 3.547, 17.03], [-4.655, 7.518, 16.997], [-1.135, 0.728, 17.04], [0.768, 4.779, 17.068], [-2.332, 8.9, 17.507], [-4.314, 4.807, 17.534], [-4.933, 10.117, 17.546], [-6.92, 6.169, 17.594], [0.43, 7.464, 17.467], [-1.528, 3.416, 17.56], [-0.96, 8.149, 19.733], [-2.907, 4.15, 19.834], [-3.715, 9.542, 19.874], [-5.461, 5.418, 19.932], [1.866, 6.721, 19.881], [-0.35, 2.863, 19.873], [-3.275, 6.859, 19.352], [-5.271, 2.784, 19.562], [-5.964, 8.083, 19.459], [-7.887, 4.188, 19.42], [-0.539, 5.495, 19.507], [-2.598, 1.393, 19.476]]}}, {"contact_face": "(100)", "contact_strains_percent": [0.7, 0.7], "area_angstrom2": 80.1, "formula": "Ag33Ga20In20P46Zn40", "electron_barrier_eV": 0.87, "hole_barrier_eV": 0.86, "interface_energy_J_per_m2": 0.64, "k_mesh": [4, 4, 1], "largest_force_eV_per_angstrom": 0.061, "relaxation_settled": true, "thickest_mixed_layer_angstrom": 1.7, "contact_atoms": 73, "contact_atoms_over_3.6_angstrom_from_the_semiconductors": 49, "structure_from_the_learned_potential": {"lattice_angstrom": [[4.002, 8.004, 0.0], [-8.004, 4.002, 0.0], [2.008, 0.639, 39.427]], "species": ["Zn", "Zn", "Zn", "Zn", "Zn", "Zn", "Zn", "Zn", "Ag", "Ag", "Ag", "Ag", "Ag", "Ag", "Ag", "Zn", "Ag", "Zn", "Zn", "Zn", "Zn", "Zn", "Zn", "Zn", "P", "P", "P", "P", "P", "In", "In", "In", "In", "In", "P", "P", "P", "P", "P", "Ga", "Ga", "Ga", "Ga", "Ga", "P", "P", "P", "P", "P", "In", "In", "In", "In", "In", "P", "P", "P", "P", "P", "Ga", "Ga", "Ga", "Ga", "Ga", "P", "P", "P", "P", "P", "In", "In", "In", "In", "In", "P", "P", "P", "P", "P", "Ga", "Ga", "Ga", "Ga", "Ga", "P", "P", "P", "P", "P", "In", "In", "In", "In", "In", "P", "P", "P", "P", "P", "Ga", "Ga", "Ga", "Ga", "Ga", "P", "P", "P", "P", "P", "Zn", "Zn", "Zn", "Zn", "Zn", "Zn", "Ag", "Zn", "Zn", "P", "Ag", "Ag", "Ag", "Ag", "Ag", "Ag", "Ag", "Ag", "Zn", "Zn", "Zn", "Zn", "Zn", "Zn", "Zn", "Zn", "Ag", "Ag", "Ag", "Ag", "Ag", "Ag", "Ag", "Ag", "Zn", "Zn", "Zn", "Zn", "Zn", "Zn", "Zn", "Zn", "Ag", "Ag", "Ag", "Ag", "Ag", "Ag", "Ag", "Ag"], "cartesian_positions_angstrom": [[2.677, 8.145, -16.653], [-2.967, 6.488, -16.663], [-1.03, 10.753, -16.206], [0.765, 4.259, -16.385], [-4.313, 9.442, -16.581], [-6.042, 5.391, -16.408], [-2.224, 3.536, -16.308], [-0.132, 7.379, -16.577], [-3.393, 11.302, -15.045], [-0.918, 5.558, -14.811], [-5.197, 7.578, -14.945], [1.783, 6.39, -14.762], [-0.205, 2.159, -14.814], [-2.296, 8.354, -14.904], [0.916, 9.238, -14.979], [-3.458, 5.757, -14.273], [-5.12, 2.461, -13.512], [-5.91, 5.193, -13.809], [-2.308, 3.432, -13.746], [-0.126, 0.344, -12.711], [0.097, 4.017, -12.802], [-4.0, 7.838, -12.609], [-0.015, 7.829, -12.92], [-3.984, 4.483, -12.171], [-1.945, 7.991, -11.573], [1.927, 7.99, -11.558], [-6.009, 8.035, -11.481], [-6.113, 4.041, -11.373], [-1.878, 3.972, -11.337], [2.016, 6.044, -9.932], [-2.004, 9.939, -9.901], [-1.95, 6.075, -9.872], [-6.026, 6.1, -9.827], [-2.029, 1.912, -9.883], [-0.015, 10.001, -8.335], [-4.007, 10.001, -8.349], [-3.981, 6.023, -8.34], [0.04, 6.02, -8.328], [-0.032, 1.99, -8.316], [-3.998, 4.01, -7.037], [-4.001, 8.013, -7.021], [0.014, -0.01, -7.023], [-0.01, 4.01, -7.025], [0.006, 8.01, -7.012], [-5.992, 4.001, -5.72], [1.998, 4.001, -5.72], [2.011, 8.003, -5.715], [-2.005, 4.005, -5.719], [-1.999, 8.005, -5.714], [-2.001, 10.005, -4.164], [-6.003, 6.003, -4.164], [2.001, 6.003, -4.164], [-2.001, 2.001, -4.164], [-2.001, 6.003, -4.164], [0.0, 10.005, -2.616], [-4.002, 6.003, -2.616], [-4.002, 10.005, -2.616], [0.0, 2.001, -2.616], [0.0, 6.003, -2.616], [-4.002, 4.002, -1.308], [-4.002, 8.004, -1.308], [0.0, 0.0, -1.308], [0.0, 4.002, -1.308], [0.0, 8.004, -1.308], [-6.003, 4.002, -0.0], [2.001, 4.002, -0.0], [2.001, 8.004, -0.0], [-2.001, 4.002, -0.0], [-2.001, 8.004, -0.0], [-2.001, 10.005, 1.549], [-6.003, 6.003, 1.549], [2.001, 6.003, 1.549], [-2.001, 2.001, 1.549], [-2.001, 6.003, 1.549], [0.0, 10.005, 3.098], [-4.002, 6.003, 3.098], [-4.002, 10.005, 3.098], [0.0, 2.001, 3.098], [0.0, 6.003, 3.098], [-4.002, 4.002, 4.406], [-4.002, 8.004, 4.406], [0.0, 0.0, 4.406], [0.0, 4.002, 4.406], [0.0, 8.004, 4.406], [-5.997, 4.006, 5.707], [2.004, 4.004, 5.719], [2.004, 8.001, 5.712], [-2.001, 3.985, 5.719], [-2.009, 7.989, 5.708], [-2.012, 10.0, 7.234], [-2.026, 5.991, 7.26], [-5.988, 6.002, 7.261], [-1.997, 1.986, 7.274], [2.002, 6.008, 7.269], [-0.02, 6.035, 8.794], [-0.026, 9.981, 8.802], [0.022, 1.956, 8.812], [-3.986, 10.001, 8.818], [-4.008, 5.99, 8.861], [0.019, 4.005, 10.008], [-4.061, 3.943, 10.126], [-3.97, 8.026, 10.145], [-0.041, 8.014, 10.142], [-7.961, 3.972, 10.16], [-1.968, 3.947, 11.344], [1.973, 4.042, 11.394], [1.98, 7.982, 11.426], [-6.039, 3.881, 11.588], [-1.949, 8.082, 11.59], [-5.619, 6.04, 12.418], [-2.377, 5.911, 12.409], [2.081, 5.939, 12.679], [-1.918, 2.037, 12.596], [-2.089, 10.015, 13.172], [-0.019, 3.762, 13.462], [0.452, 0.806, 13.661], [-0.804, 7.402, 13.786], [1.736, 8.031, 13.999], [-4.003, 6.132, 14.112], [-0.132, 9.491, 15.127], [0.884, 5.718, 15.052], [-5.108, 4.097, 15.189], [-1.916, 5.075, 15.135], [-3.028, 8.126, 15.263], [-4.34, 10.516, 14.973], [-6.273, 6.902, 15.281], [-1.326, 2.209, 15.247], [1.834, 7.945, 16.635], [-0.898, 7.204, 16.628], [-4.073, 6.064, 16.813], [-2.22, 10.183, 16.651], [-7.404, 4.67, 16.527], [-5.24, 8.832, 16.887], [-3.076, 3.324, 16.902], [-0.181, 4.056, 16.886], [-1.152, 1.869, 18.25], [-4.253, 10.909, 18.352], [-5.27, 4.032, 18.319], [-0.093, 9.194, 18.224], [0.866, 6.13, 18.354], [-6.318, 6.672, 18.177], [-2.972, 8.116, 18.256], [-2.011, 5.368, 18.354], [-0.126, 3.952, 19.717], [-7.294, 4.894, 20.0], [-4.192, 6.096, 19.774], [-3.059, 3.212, 19.709], [1.763, 8.133, 19.977], [-5.247, 8.678, 19.683], [-2.097, 10.051, 19.92], [-0.969, 7.32, 19.999], [-1.22, 2.239, 21.473], [-4.343, 10.731, 21.243], [-5.038, 4.119, 21.396], [-0.036, 9.402, 21.544], [0.915, 5.847, 21.344], [-6.233, 6.915, 21.511], [-3.188, 7.994, 21.387], [-2.078, 5.141, 21.348]]}, "structure_relaxed_in_r2scan": {"lattice_angstrom": [[4.002, 8.004, 0.0], [-8.004, 4.002, 0.0], [1.99, 0.648, 39.375]], "species": ["Zn", "Zn", "Zn", "Zn", "Zn", "Zn", "Zn", "Zn", "Ag", "Ag", "Ag", "Ag", "Ag", "Ag", "Ag", "Zn", "Ag", "Zn", "Zn", "Zn", "Zn", "Zn", "Zn", "Zn", "P", "P", "P", "P", "P", "In", "In", "In", "In", "In", "P", "P", "P", "P", "P", "Ga", "Ga", "Ga", "Ga", "Ga", "P", "P", "P", "P", "P", "In", "In", "In", "In", "In", "P", "P", "P", "P", "P", "Ga", "Ga", "Ga", "Ga", "Ga", "P", "P", "P", "P", "P", "In", "In", "In", "In", "In", "P", "P", "P", "P", "P", "Ga", "Ga", "Ga", "Ga", "Ga", "P", "P", "P", "P", "P", "In", "In", "In", "In", "In", "P", "P", "P", "P", "P", "Ga", "Ga", "Ga", "Ga", "Ga", "P", "P", "P", "P", "P", "Zn", "Zn", "Zn", "Zn", "Zn", "Zn", "Ag", "Zn", "Zn", "P", "Ag", "Ag", "Ag", "Ag", "Ag", "Ag", "Ag", "Ag", "Zn", "Zn", "Zn", "Zn", "Zn", "Zn", "Zn", "Zn", "Ag", "Ag", "Ag", "Ag", "Ag", "Ag", "Ag", "Ag", "Zn", "Zn", "Zn", "Zn", "Zn", "Zn", "Zn", "Zn", "Ag", "Ag", "Ag", "Ag", "Ag", "Ag", "Ag", "Ag"], "cartesian_positions_angstrom": [[2.683, 8.136, -16.654], [-2.938, 6.488, -16.641], [-1.03, 10.747, -16.175], [0.746, 4.227, -16.347], [-4.284, 9.465, -16.574], [-6.03, 5.378, -16.354], [-2.163, 3.536, -16.279], [-0.12, 7.392, -16.586], [-3.386, 11.329, -15.032], [-0.912, 5.626, -14.797], [-5.167, 7.581, -14.953], [1.787, 6.368, -14.8], [-0.206, 2.147, -14.805], [-2.312, 8.394, -14.913], [0.94, 9.238, -14.965], [-3.467, 5.716, -14.277], [-5.081, 2.436, -13.496], [-5.915, 5.244, -13.722], [-2.287, 3.456, -13.718], [-0.143, 0.373, -12.681], [0.088, 4.124, -12.818], [-4.009, 7.822, -12.596], [-0.019, 7.721, -12.96], [-3.978, 4.437, -12.134], [-1.944, 7.988, -11.588], [1.899, 7.985, -11.569], [-6.021, 8.038, -11.488], [-6.129, 4.034, -11.384], [-1.872, 3.983, -11.312], [2.017, 6.042, -9.944], [-2.014, 9.912, -9.911], [-1.953, 6.088, -9.876], [-6.037, 6.108, -9.842], [-2.04, 1.901, -9.895], [-0.024, 9.997, -8.335], [-4.01, 9.998, -8.349], [-3.99, 6.021, -8.347], [0.039, 6.019, -8.329], [-0.037, 1.985, -8.319], [-4.004, 4.009, -7.043], [-4.009, 8.008, -7.024], [0.016, -0.012, -7.025], [-0.015, 4.004, -7.031], [0.0, 8.005, -7.013], [-5.994, 4.001, -5.717], [1.991, 4.001, -5.719], [2.01, 8.004, -5.715], [-2.01, 4.005, -5.72], [-2.006, 8.004, -5.712], [-2.001, 10.005, -4.164], [-6.003, 6.003, -4.164], [2.001, 6.003, -4.164], [-2.001, 2.001, -4.164], [-2.001, 6.003, -4.164], [0.0, 10.005, -2.616], [-4.002, 6.003, -2.616], [-4.002, 10.005, -2.616], [0.0, 2.001, -2.616], [0.0, 6.003, -2.616], [-4.002, 4.002, -1.308], [-4.002, 8.004, -1.308], [0.0, 0.0, -1.308], [0.0, 4.002, -1.308], [0.0, 8.004, -1.308], [-6.003, 4.002, 0.0], [2.001, 4.002, 0.0], [2.001, 8.004, 0.0], [-2.001, 4.002, 0.0], [-2.001, 8.004, 0.0], [-2.001, 10.005, 1.549], [-6.003, 6.003, 1.549], [2.001, 6.003, 1.549], [-2.001, 2.001, 1.549], [-2.001, 6.003, 1.549], [0.0, 10.005, 3.098], [-4.002, 6.003, 3.098], [-4.002, 10.005, 3.098], [0.0, 2.001, 3.098], [0.0, 6.003, 3.098], [-4.002, 4.002, 4.406], [-4.002, 8.004, 4.406], [0.0, 0.0, 4.406], [0.0, 4.002, 4.406], [0.0, 8.004, 4.406], [-5.998, 4.005, 5.705], [2.002, 4.002, 5.718], [2.004, 8.001, 5.713], [-2.002, 3.985, 5.718], [-2.008, 7.988, 5.705], [-2.001, 9.998, 7.233], [-2.022, 5.988, 7.261], [-5.987, 5.999, 7.266], [-1.99, 1.984, 7.282], [2.006, 6.004, 7.271], [-0.018, 6.034, 8.79], [-0.02, 9.973, 8.802], [0.027, 1.953, 8.819], [-3.975, 9.994, 8.806], [-4.003, 5.977, 8.854], [0.021, 4.01, 10.016], [-4.058, 3.934, 10.131], [-3.961, 8.011, 10.13], [-0.041, 8.005, 10.154], [-7.951, 3.956, 10.165], [-1.972, 3.942, 11.344], [1.993, 4.06, 11.37], [1.993, 7.967, 11.407], [-6.026, 3.876, 11.592], [-1.967, 8.054, 11.583], [-5.65, 6.057, 12.404], [-2.358, 5.884, 12.465], [2.084, 5.927, 12.697], [-1.866, 2.021, 12.582], [-2.128, 9.977, 13.128], [-0.073, 3.829, 13.466], [0.488, 0.786, 13.712], [-0.791, 7.398, 13.805], [1.719, 8.032, 13.966], [-4.048, 6.163, 14.112], [-0.126, 9.522, 15.115], [0.864, 5.715, 15.089], [-5.078, 4.155, 15.28], [-1.957, 5.14, 15.202], [-3.001, 8.132, 15.275], [-4.367, 10.492, 14.962], [-6.315, 6.889, 15.289], [-1.32, 2.216, 15.24], [1.821, 7.944, 16.672], [-0.875, 7.225, 16.67], [-4.077, 6.128, 16.89], [-2.223, 10.206, 16.616], [-7.434, 4.66, 16.539], [-5.246, 8.811, 16.889], [-3.054, 3.318, 16.908], [-0.203, 4.051, 16.909], [-1.161, 1.871, 18.24], [-4.261, 10.893, 18.334], [-5.292, 4.027, 18.319], [-0.119, 9.23, 18.227], [0.882, 6.108, 18.359], [-6.355, 6.66, 18.178], [-2.929, 8.172, 18.27], [-1.994, 5.386, 18.36], [-0.125, 3.959, 19.736], [-7.334, 4.89, 19.987], [-4.19, 6.122, 19.715], [-3.042, 3.238, 19.681], [1.764, 8.146, 19.953], [-5.254, 8.653, 19.674], [-2.109, 10.079, 19.956], [-0.947, 7.317, 19.985], [-1.23, 2.264, 21.482], [-4.363, 10.705, 21.23], [-5.02, 4.162, 21.34], [-0.039, 9.414, 21.51], [0.919, 5.867, 21.345], [-6.223, 6.895, 21.498], [-3.201, 7.976, 21.374], [-2.087, 5.15, 21.366]]}}, {"contact_face": "(100)", "contact_strains_percent": [-5.0, -5.0], "area_angstrom2": 80.1, "formula": "Ag36Ga20In20P47Zn41", "electron_barrier_eV": 0.83, "hole_barrier_eV": 0.9, "interface_energy_J_per_m2": 0.62, "rough_electron_barriers_at_the_semiconductors_upper_and_lower_faces_from_the_field_in_its_middle_eV": [0.98, 0.68], "k_mesh": [4, 4, 1], "largest_force_eV_per_angstrom": 0.043, "relaxation_settled": true, "thickest_mixed_layer_angstrom": 1.7, "contact_atoms": 77, "contact_atoms_over_3.6_angstrom_from_the_semiconductors": 51, "structure_from_the_learned_potential": {"lattice_angstrom": [[4.002, 8.004, 0.0], [-8.004, 4.002, 0.0], [-1.098, -0.341, 40.547]], "species": ["Ag", "Ag", "Zn", "Ag", "Ag", "Ag", "Ag", "Ag", "Ag", "P", "Zn", "Ag", "Zn", "Zn", "Zn", "Zn", "Zn", "Zn", "P", "P", "P", "P", "P", "In", "In", "In", "In", "In", "P", "P", "P", "P", "P", "Ga", "Ga", "Ga", "Ga", "Ga", "P", "P", "P", "P", "P", "In", "In", "In", "In", "In", "P", "P", "P", "P", "P", "Ga", "Ga", "Ga", "Ga", "Ga", "P", "P", "P", "P", "P", "In", "In", "In", "In", "In", "P", "P", "P", "P", "P", "Ga", "Ga", "Ga", "Ga", "Ga", "P", "P", "P", "P", "P", "In", "In", "In", "In", "In", "P", "P", "P", "P", "P", "Ga", "Ga", "Ga", "Ga", "Ga", "P", "P", "P", "P", "P", "Zn", "Zn", "Zn", "Zn", "Zn", "Zn", "P", "Ag", "Ag", "Ag", "Ag", "Ag", "Ag", "Ag", "Ag", "Ag", "Zn", "Zn", "Zn", "Zn", "Zn", "Zn", "Zn", "Zn", "Zn", "Ag", "Ag", "Ag", "Ag", "Ag", "Ag", "Ag", "Ag", "Ag", "Zn", "Zn", "Zn", "Zn", "Zn", "Zn", "Zn", "Zn", "Zn", "Ag", "Ag", "Ag", "Ag", "Ag", "Ag", "Ag", "Ag", "Ag", "Zn", "Zn", "Zn", "Zn", "Zn", "Zn", "Zn", "Zn", "Zn"], "cartesian_positions_angstrom": [[-0.931, 8.196, -15.168], [-6.053, 4.076, -15.098], [0.685, 3.954, -15.228], [-0.727, 1.471, -15.263], [-4.803, 6.885, -15.05], [2.013, 6.882, -15.103], [-3.475, 2.671, -14.971], [-2.45, 5.464, -14.944], [-3.521, 9.518, -14.907], [-0.133, 5.939, -14.093], [-1.497, 10.012, -13.277], [-6.864, 6.1, -13.257], [-4.063, 11.574, -13.059], [-1.755, 2.125, -13.014], [-3.986, 4.31, -12.909], [-3.99, 8.046, -12.772], [0.038, 7.748, -12.528], [-0.041, 4.348, -12.374], [-6.035, 3.987, -11.663], [2.109, 8.012, -11.542], [-2.025, 8.048, -11.466], [-5.944, 7.986, -11.453], [-2.13, 4.036, -11.419], [-5.996, 5.967, -9.904], [-2.01, 10.052, -9.89], [2.017, 6.027, -9.89], [-2.009, 6.066, -9.836], [-2.003, 1.988, -9.854], [0.013, 1.994, -8.341], [0.016, 6.018, -8.335], [-0.012, 10.009, -8.333], [-4.0, 10.029, -8.332], [-4.02, 5.995, -8.322], [-3.989, 4.0, -7.012], [-4.009, 8.015, -7.026], [0.0, 0.01, -7.011], [0.014, 4.004, -7.031], [-0.007, 8.013, -7.015], [-5.996, 4.0, -5.718], [2.003, 4.003, -5.721], [1.998, 8.007, -5.719], [-1.984, 4.0, -5.724], [-2.008, 8.001, -5.722], [-2.001, 10.005, -4.164], [-6.003, 6.003, -4.164], [2.001, 6.003, -4.164], [-2.001, 2.001, -4.164], [-2.001, 6.003, -4.164], [0.0, 10.005, -2.616], [-4.002, 6.003, -2.616], [-4.002, 10.005, -2.616], [0.0, 2.001, -2.616], [0.0, 6.003, -2.616], [-4.002, 4.002, -1.308], [-4.002, 8.004, -1.308], [0.0, 0.0, -1.308], [0.0, 4.002, -1.308], [0.0, 8.004, -1.308], [-6.003, 4.002, -0.0], [2.001, 4.002, -0.0], [2.001, 8.004, -0.0], [-2.001, 4.002, -0.0], [-2.001, 8.004, -0.0], [-2.001, 10.005, 1.549], [-6.003, 6.003, 1.549], [2.001, 6.003, 1.549], [-2.001, 2.001, 1.549], [-2.001, 6.003, 1.549], [0.0, 10.005, 3.098], [-4.002, 6.003, 3.098], [-4.002, 10.005, 3.098], [0.0, 2.001, 3.098], [0.0, 6.003, 3.098], [-4.002, 4.002, 4.406], [-4.002, 8.004, 4.406], [0.0, 0.0, 4.406], [0.0, 4.002, 4.406], [0.0, 8.004, 4.406], [-6.003, 4.008, 5.71], [2.0, 3.994, 5.709], [2.007, 7.996, 5.706], [-2.003, 3.988, 5.71], [-2.004, 7.997, 5.706], [-2.023, 5.993, 7.255], [-2.0, 10.005, 7.251], [1.996, 5.997, 7.258], [-1.99, 1.987, 7.268], [-6.011, 6.004, 7.275], [-0.017, 5.989, 8.789], [-4.002, 9.987, 8.806], [-4.001, 1.986, 8.796], [-4.01, 5.99, 8.825], [-0.002, 2.006, 8.843], [-0.03, 7.984, 10.069], [-3.946, 11.981, 10.103], [-3.991, 3.972, 10.115], [0.009, 4.033, 10.145], [-4.022, 7.996, 10.125], [1.948, 7.97, 11.413], [-5.971, 3.918, 11.446], [-2.006, 4.017, 11.461], [2.03, 4.035, 11.473], [-1.996, 7.984, 11.493], [-6.177, 5.967, 12.433], [-1.753, 2.022, 12.545], [-2.032, 9.973, 12.727], [1.962, 6.002, 12.715], [-2.032, 5.967, 12.69], [0.288, 8.342, 13.32], [0.089, 1.832, 14.038], [-3.117, 11.533, 14.805], [-1.969, 7.766, 14.713], [0.782, 6.415, 15.06], [-4.486, 2.412, 14.845], [-4.55, 9.124, 14.781], [-0.605, 3.958, 15.168], [-3.235, 5.174, 14.957], [-5.686, 6.527, 15.112], [2.0, 9.027, 15.276], [-2.714, 3.192, 16.71], [0.236, 1.638, 16.637], [-5.211, 4.314, 16.676], [-0.093, 8.429, 16.758], [2.91, 6.954, 16.748], [-2.541, 9.729, 16.714], [-1.305, 5.937, 16.736], [1.611, 4.514, 16.763], [-3.785, 7.271, 16.751], [-1.868, 1.12, 18.291], [-7.206, 3.783, 18.516], [-4.545, 2.428, 18.559], [0.779, 6.457, 18.459], [-4.545, 9.133, 18.661], [-1.885, 7.774, 18.648], [-0.554, 3.748, 18.261], [-5.899, 6.421, 18.402], [-3.23, 5.133, 18.474], [-2.44, 3.093, 20.199], [0.022, 1.863, 20.214], [-5.191, 4.48, 20.214], [0.247, 8.461, 20.242], [2.708, 7.254, 20.221], [-2.513, 9.815, 20.264], [-1.174, 5.63, 20.195], [1.301, 4.39, 20.191], [-3.94, 7.036, 20.229], [-1.866, 1.146, 22.118], [-7.225, 3.806, 21.889], [-4.517, 2.46, 21.91], [0.75, 6.434, 21.999], [-4.598, 9.133, 21.799], [-1.878, 7.732, 21.896], [-0.571, 3.789, 22.168], [-5.914, 6.449, 21.937], [-3.205, 5.113, 21.987], [-2.687, 3.186, 23.796], [0.26, 1.702, 23.718], [-5.228, 4.414, 23.698], [0.04, 8.473, 23.69], [2.86, 7.028, 23.676], [-2.596, 9.777, 23.606], [-1.281, 5.795, 23.783], [1.571, 4.484, 23.706], [-3.961, 7.196, 23.66]]}, "structure_relaxed_in_r2scan": {"lattice_angstrom": [[4.002, 8.004, 0.0], [-8.004, 4.002, 0.0], [-1.086, -0.386, 40.475]], "species": ["Ag", "Ag", "Zn", "Ag", "Ag", "Ag", "Ag", "Ag", "Ag", "P", "Zn", "Ag", "Zn", "Zn", "Zn", "Zn", "Zn", "Zn", "P", "P", "P", "P", "P", "In", "In", "In", "In", "In", "P", "P", "P", "P", "P", "Ga", "Ga", "Ga", "Ga", "Ga", "P", "P", "P", "P", "P", "In", "In", "In", "In", "In", "P", "P", "P", "P", "P", "Ga", "Ga", "Ga", "Ga", "Ga", "P", "P", "P", "P", "P", "In", "In", "In", "In", "In", "P", "P", "P", "P", "P", "Ga", "Ga", "Ga", "Ga", "Ga", "P", "P", "P", "P", "P", "In", "In", "In", "In", "In", "P", "P", "P", "P", "P", "Ga", "Ga", "Ga", "Ga", "Ga", "P", "P", "P", "P", "P", "Zn", "Zn", "Zn", "Zn", "Zn", "Zn", "P", "Ag", "Ag", "Ag", "Ag", "Ag", "Ag", "Ag", "Ag", "Ag", "Zn", "Zn", "Zn", "Zn", "Zn", "Zn", "Zn", "Zn", "Zn", "Ag", "Ag", "Ag", "Ag", "Ag", "Ag", "Ag", "Ag", "Ag", "Zn", "Zn", "Zn", "Zn", "Zn", "Zn", "Zn", "Zn", "Zn", "Ag", "Ag", "Ag", "Ag", "Ag", "Ag", "Ag", "Ag", "Ag", "Zn", "Zn", "Zn", "Zn", "Zn", "Zn", "Zn", "Zn", "Zn"], "cartesian_positions_angstrom": [[-0.902, 8.213, -15.185], [-6.05, 4.103, -15.11], [0.702, 3.987, -15.231], [-0.73, 1.471, -15.276], [-4.817, 6.905, -15.031], [1.995, 6.894, -15.13], [-3.481, 2.676, -14.976], [-2.484, 5.484, -14.93], [-3.52, 9.548, -14.901], [-0.156, 5.931, -14.104], [-1.515, 10.008, -13.268], [-6.892, 6.098, -13.258], [-4.043, 11.56, -13.039], [-1.742, 2.134, -13.036], [-3.981, 4.277, -12.903], [-3.976, 8.084, -12.78], [0.029, 7.763, -12.545], [-0.033, 4.355, -12.356], [-6.022, 4.004, -11.648], [2.103, 7.994, -11.552], [-2.03, 8.017, -11.46], [-5.925, 7.984, -11.466], [-2.124, 4.029, -11.413], [-5.979, 5.974, -9.914], [-2.009, 10.038, -9.91], [2.013, 6.02, -9.905], [-2.002, 6.055, -9.831], [-1.999, 1.97, -9.871], [0.02, 1.992, -8.348], [0.024, 6.007, -8.329], [-0.01, 9.999, -8.341], [-3.997, 10.022, -8.339], [-4.015, 5.989, -8.313], [-3.99, 3.989, -7.016], [-4.006, 8.01, -7.031], [0.002, 0.004, -7.022], [0.014, 3.996, -7.035], [-0.005, 8.007, -7.022], [-5.999, 3.999, -5.717], [2.005, 4.004, -5.717], [2.001, 8.008, -5.718], [-1.986, 3.998, -5.72], [-2.006, 8.002, -5.718], [-2.001, 10.005, -4.164], [-6.003, 6.003, -4.164], [2.001, 6.003, -4.164], [-2.001, 2.001, -4.164], [-2.001, 6.003, -4.164], [0.0, 10.005, -2.616], [-4.002, 6.003, -2.616], [-4.002, 10.005, -2.616], [0.0, 2.001, -2.616], [0.0, 6.003, -2.616], [-4.002, 4.002, -1.308], [-4.002, 8.004, -1.308], [0.0, 0.0, -1.308], [0.0, 4.002, -1.308], [0.0, 8.004, -1.308], [-6.003, 4.002, 0.0], [2.001, 4.002, 0.0], [2.001, 8.004, 0.0], [-2.001, 4.002, 0.0], [-2.001, 8.004, 0.0], [-2.001, 10.005, 1.549], [-6.003, 6.003, 1.549], [2.001, 6.003, 1.549], [-2.001, 2.001, 1.549], [-2.001, 6.003, 1.549], [0.0, 10.005, 3.098], [-4.002, 6.003, 3.098], [-4.002, 10.005, 3.098], [0.0, 2.001, 3.098], [0.0, 6.003, 3.098], [-4.002, 4.002, 4.406], [-4.002, 8.004, 4.406], [0.0, 0.0, 4.406], [0.0, 4.002, 4.406], [0.0, 8.004, 4.406], [-6.005, 4.016, 5.715], [1.999, 4.0, 5.714], [2.005, 8.006, 5.711], [-2.002, 3.997, 5.712], [-2.003, 8.006, 5.71], [-2.026, 6.002, 7.263], [-1.996, 10.013, 7.26], [1.996, 6.005, 7.266], [-1.986, 1.996, 7.276], [-6.012, 6.011, 7.289], [-0.019, 6.005, 8.797], [-4.0, 10.005, 8.812], [-3.996, 2.006, 8.805], [-4.01, 6.01, 8.838], [-0.003, 2.022, 8.86], [-0.02, 8.002, 10.088], [-3.95, 11.993, 10.127], [-3.99, 3.992, 10.138], [0.001, 4.053, 10.169], [-4.026, 8.02, 10.146], [1.954, 7.984, 11.426], [-5.97, 3.938, 11.46], [-2.014, 4.035, 11.486], [2.026, 4.068, 11.49], [-2.0, 8.012, 11.505], [-6.192, 5.997, 12.432], [-1.799, 2.038, 12.587], [-2.026, 9.997, 12.753], [1.94, 6.031, 12.745], [-1.998, 5.997, 12.704], [0.299, 8.325, 13.363], [0.078, 1.808, 14.031], [-3.13, 11.528, 14.82], [-1.973, 7.765, 14.745], [0.784, 6.41, 15.091], [-4.486, 2.432, 14.868], [-4.561, 9.113, 14.818], [-0.575, 3.926, 15.212], [-3.23, 5.168, 14.959], [-5.694, 6.502, 15.139], [1.992, 9.09, 15.321], [-2.721, 3.225, 16.735], [0.253, 1.612, 16.671], [-5.211, 4.327, 16.71], [-0.102, 8.429, 16.765], [2.912, 6.963, 16.746], [-2.541, 9.744, 16.722], [-1.301, 5.912, 16.744], [1.611, 4.5, 16.785], [-3.789, 7.245, 16.75], [-1.877, 1.105, 18.285], [-7.209, 3.771, 18.534], [-4.557, 2.418, 18.547], [0.778, 6.459, 18.431], [-4.527, 9.127, 18.635], [-1.891, 7.768, 18.606], [-0.561, 3.738, 18.285], [-5.897, 6.422, 18.415], [-3.214, 5.139, 18.487], [-2.478, 3.076, 20.184], [0.017, 1.847, 20.198], [-5.174, 4.461, 20.182], [0.242, 8.449, 20.242], [2.696, 7.219, 20.201], [-2.508, 9.783, 20.258], [-1.163, 5.656, 20.176], [1.329, 4.428, 20.165], [-3.929, 7.037, 20.222], [-1.86, 1.13, 22.079], [-7.223, 3.799, 21.838], [-4.533, 2.44, 21.902], [0.751, 6.422, 21.971], [-4.583, 9.105, 21.786], [-1.88, 7.727, 21.889], [-0.562, 3.755, 22.093], [-5.912, 6.436, 21.877], [-3.197, 5.102, 21.944], [-2.668, 3.178, 23.748], [0.261, 1.701, 23.654], [-5.231, 4.419, 23.624], [0.056, 8.454, 23.627], [2.875, 7.012, 23.604], [-2.605, 9.768, 23.546], [-1.279, 5.743, 23.717], [1.561, 4.449, 23.647], [-3.966, 7.161, 23.63]]}}], "notes_on_the_results": {"notes": ["in cells 1, 2 and 3 the two interfaces together are rich in the semiconductor's anions, as the search could choose among a face's endings and add atoms; a real contact with fewer to draw on could have another barrier", "in 2 of its 3 cells the two crystals have mixed, so the interface isn't abrupt: the barrier there is that of the mixed layer found, and not of the contact's own crystal and face, and the interface energy includes the heat of that reaction, as far as this thin cell and short search let it go", "the search could add or remove atoms at the chemical potentials given, as if from a reservoir, and the interface energy includes what that gained; had the two crystals been their only source, with pure elements left over or the alloy's proportions shifted, the same cells would give 0.84 J/m², or less if those elements reacted in turn", "along (001) this ordered alloy is a stack of pure planes, and the search tried only three of each face's four endings, so which parent compound's layer meets the contact, and a surplus of up to a plane, may come from that limit or from only a slight preference"]}, "run_times": ["structure search with the learned potential PET-MAD, 3 runs (146 to 164 atoms): 670 to 814 s each on 16 vCPUs (AMD EPYC).", "r²SCAN relaxation of a contact's cell in our DFT code, 3 runs (146 to 164 atoms): 101 to 181 s each on 16 vCPUs (AMD EPYC, Intel Xeon).", "r²SCAN single point of a contact's cell in our DFT code, 3 runs (146 to 164 atoms): 76 to 135 s each on 32 vCPUs (AMD EPYC).", "r²SCAN single point of the bulk semiconductor in our DFT code (4 atoms): 4 s on 16 vCPUs (AMD EPYC).", "r²SCAN single points of the bulk references in our DFT code, 6 runs (1 to 4 atoms): 3 to 22 s each on 8 vCPUs (AMD EPYC, Intel Xeon).", "r²SCAN single points of the bulk references in our DFT code (2 atoms): 4 s on 16 vCPUs (AMD EPYC)."]}